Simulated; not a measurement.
{"formula": "K3Ca(PO4)2", "space_group": "C2/m", "property": "band gap", "method": {"name": "HSE06, without phonons or spin–orbit coupling", "program": "dft", "known_error": "We have no test on such magnets, and in our tests on 44 magnetic insulators of 3d metals HSE06 missed the measured gap by 0.7 eV on average."}, "notes": ["The least direct gap is taken within one spin.", "Coordinates of k are in the reciprocal axes of the conventional cell.", "The remaining notes are on the crystal's structure and ground state.", "r²SCAN can choose the wrong magnetic order, or give one to a crystal that really has none."], "caution": "The crystal's structure or ground state is in some doubt; see the notes after the results.", "values": {"band_gap_eV": 1.58, "gap_type": "indirect, but nearly direct", "valence_top_at": "Γ", "conduction_bottom_at": "zone-boundary point k = (1, 0, −0.5)", "least_direct_gap_eV": 1.61, "least_direct_gap_at": "zone-boundary point k = (1, 0, −0.5)", "sizes_of_the_largest_moments_within_atomic_spheres_μB": {"O": 0.33}}, "structure": {"cell": {"a": 9.92, "b": 5.69, "c": 7.366, "beta": 96.02}, "sites": [["K", "2a", 0, 0, 0], ["K", "4i", 0.3291, 0, 0.3087], ["Ca", "2c", 0, 0, 0.5], ["P", "4i", 0.3469, 0, 0.7559], ["O", "4i", 0.1915, 0, 0.7158], ["O", "4i", 0.3761, 0, 0.9679], ["O", "8j", 0.0928, 0.279, 0.3242]], "relaxed_in": "r²SCAN", "starting_structure": "a calculated one from the Alexandria database"}, "ground_state": {"method": "r²SCAN", "program": "dft", "energy_above_hull_meV_per_atom": 32, "band_gap_eV": 0.81, "magnetic_order": "ferromagnetic", "kind_of_order_is_decided_in_this_method": false}, "notes_on_the_results": {"notes": ["Both edges belong to the minority spin.", "The remaining notes are on the crystal's structure and ground state.", "The crystal's relaxation began in space group P-3m1 with 14 atoms in the primitive cell, and didn't keep that symmetry.", "The magnetic order is undecided, since the lowest states are too close to rank with confidence.", "The gap depends on the order: in r²SCAN and on the same k-points, another state, with opposed spins and no net moment, has a gap that is 0.14 eV wider."]}, "run_times": {"this_property": ["HSE06 single point with band energies (14 atoms, 36 k-points, bands at 3 k-points, spin-polarised): 18 s on 16 vCPUs (Intel Xeon)."]}}